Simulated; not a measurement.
{"formula": "Fr3P2Cl9", "space_group": "P-3m1", "property": "refractive index and optical absorption", "method": {"name": "r²SCAN+rVV10 by independent particles, moved to HSE06's gap, without excitons, local fields, phonons or spin–orbit coupling", "program": "dft", "known_error": "In our tests on 54 crystals with direct gaps over 1.2 eV, it missed the refractive index measured below the gap by 3% on average, while Abbe numbers were about a quarter too high, and absorption near the edge was often only half the measured."}, "notes": ["The onsets share the error of HSE06's gap. In our tests on 150 semiconductors to which it gave 1 to 4 eV, HSE06 missed the measured gap by 0.3 eV on average, and was up to about 1 eV too narrow in ionic ones.", "The remaining notes are on the crystal's structure and ground state.", "Nearly all the compounds of Fr from which the hull is built are copies of like elements' compounds, so a missing competing phase is likelier than usual.", "The gap of a halide in r²SCAN+rVV10 is typically 25 to 35% too narrow, by our tests."], "values": {"refractive_index_at_long_wavelengths": 2.04, "electronic_permittivity": 4.17, "refractive_index_at_589_nm": 2.18, "refractive_index_at_589_nm_by_polarisation": {"across c": 2.19, "along c": 2.16}, "birefringence_at_long_wavelengths": 0.014, "birefringence_at_589_nm": 0.029, "abbe_number": 8.2, "onset_of_direct_absorption_at_1_per_μm_eV": 2.95, "onset_above_band_gap_eV": 0.09, "onset_of_direct_absorption_at_10_per_μm_eV": 3.19, "direct_absorption_at_589_nm_per_μm": 0, "efficiency_of_an_ideal_solar_cell_0.5_μm_thick_by_direct_absorption_percent": 4.9}, "structure": {"cell": {"a": 7.374, "c": 8.892}, "sites": [["Fr", "1a", 0, 0, 0], ["Fr", "2d", "1/3", "2/3", 0.3158], ["P", "2d", "1/3", "2/3", 0.8121], ["Cl", "3e", 0.5, 0, 0], ["Cl", "6i", 0.1872, 0.8128, 0.6766]], "relaxed_in": "r²SCAN+rVV10", "starting_structure": "a guess, made by putting other elements into another crystal's structure, with its cell estimated from like compounds, by learned potentials and a fit to DFT's volumes"}, "ground_state": {"method": "r²SCAN+rVV10", "program": "dft", "energy_above_hull_meV_per_atom": 0, "magnetic_order": "none"}, "notes_on_the_results": {"notes": ["Every transition is moved up by 0.60 eV, which makes the least direct gap 2.91 eV, as in HSE06. The band gap in HSE06 is 2.86 eV, and without phonons nothing is absorbed between the two.", "The transition across r²SCAN+rVV10's least direct gap, at Γ, is allowed: its Kane energy 2|p|²/m is 1.67 eV, as a mean over polarisations (0.00 across c and 5.0 along c).", "Some polarisation reaches 1 per μm at 2.91 eV, and at 3.12 eV all of them do, a spread of 0.21 eV. By axis, it is first reached at 3.12 eV across c and 2.91 eV along c.", "Up to 10 eV, the mean ε₂, smoothed by 0.1 eV, has peaks of 4.7 at 3.6 eV, 2.7 at 4.8 eV, 2.1 at 5.3 eV and 2.9 at 6.4 eV.", "Sunlight (AM1.5G) offers 2.6 mA/cm² above the band gap of 2.86 eV, of which a film 500 nm thick on a mirror, with no reflection at its front, absorbs 2.1. With only the radiative loss of a perfect absorber with that gap, a film's efficiency would be 4.9%."]}, "run_times": {"this_property": ["HSE06 single point with band energies (14 atoms, 3×3×3 k-mesh, bands at 4 k-points): 27 s on 32 vCPUs (Intel Xeon).", "r²SCAN+rVV10 single point with independent-particle optics, 2 runs (14 atoms, 4×4×4 k-mesh): 46 s (1 k-point for the optics, 27 empty bands) and 14 min (74 empty bands, k·p interpolation between the k-points) on 4 vCPUs (Intel Xeon).", "Together these used 74 vCPU-minutes."]}}